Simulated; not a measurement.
{"formula": "Na2Mg3Cl8", "space_group": "R-3m", "property": "orbital make-up of the electronic states", "method": {"name": "r²SCAN, with Löwdin's projections of the states", "program": "our DFT code", "known_error": "In our tests on 61 crystals, our DFT code and VASP agreed within 0.05 eV on a centre and 1 point on a share nine times in ten, but another choice of orbitals often changes a share by 10 to 60% of itself, and typically moves a centre by 0.1 eV, or by 0.3 for an early metal's d and 0.7 for a metal's p."}, "notes": ["Our DFT code projects the states on free atoms' orbitals, made orthogonal by Löwdin's method, and our own script averages over energy, so counts and shares are approximate.", "A shell's centre is the mean energy of the middle 80% of its filled states, over all its element's atoms, and its marks are the means around their 10% and 90% points. Its count includes its share of the bonds, so a formally empty shell has one too.", "Energies are from the valence-band top, and states are counted down to −17 eV. A shell may have gaps between its marks, so its centre is a mean and needn't be a level. Weight in a distant band can pull a mark far out, and the centre too.", "The shares of the highest filled and the lowest empty state are means over any states that are degenerate with them. Those within 0.3 eV can differ, since a flatter band nearby can outweigh that state.", "The remaining notes are on the crystal's structure and ground state.", "The gap of a halide in r²SCAN is typically 25 to 35% too narrow, by our tests."], "caution": "Some of these results are doubtful; see the notes after them.", "structure": {"cell": {"a": 7.353, "c": 19.523}, "sites": [["Na", "6c", 0, 0, 0.3417], ["Mg", "9d", 0.5, 0, 0.5], ["Cl", "6c", 0, 0, 0.0963], ["Cl", "18h", 0.1585, 0.8415, 0.2388]], "relaxed_in": "r²SCAN", "starting_structure": "a calculated one, made by putting other elements into a structure from the Materials Project or the Crystallography Open Database and relaxing it with the learned potential PET-OMat"}, "values": {"filled_shells": {"Cl 3p": {"electrons_per_atom": 5.8, "centre_eV": -1.3, "lower_mark_eV": -2.7, "upper_mark_eV": -0.3}}, "shares_within_0.3_eV_of_the_valence_band_top_percent": {"Cl 3p": 99, "the rest": 1}, "shares_within_0.3_eV_of_the_conduction_band_bottom_percent": {"Cl 3p": 4, "the rest": 96}, "shares_of_the_highest_filled_state_percent": {"Cl 3p": 100}, "shares_of_the_lowest_empty_state_percent": {"Cl 3p": 2, "the rest": 98}}, "ground_state": {"method": "r²SCAN", "program": "our DFT code", "energy_above_hull_meV_per_atom": 1, "magnetic_order": "none"}, "notes_on_the_results": {"notes": ["The rest of the states lies in shells that aren't named, such as most elements' outer s, or in no orbital, as between the atoms. At the conduction-band bottom it is so large that the named shells are a poor description. Most metals' empty p shells aren't projected on, so their neighbours' counts and shares take in part of that weight."]}, "run_times": {"this_property": ["Our DFT code, r²SCAN single point with density of states (13 atoms, 4×4×4 k-mesh, 9×9×9 k-mesh for the density of states): 8 s on 16 vCPUs (AMD EPYC)."]}}